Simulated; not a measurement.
{"formula": "Ca3Al2N4", "space_group": "C2/c", "property": "elastic stiffness", "method": {"name": "r²SCAN, from the stresses under strains of about 1% with the atoms relaxed, at 0 K", "program": "dft", "known_error": "In our tests of r²SCAN on semiconductors and insulators without moments, the bulk modulus was typically 6% from the measured one (167 crystals), and the shear modulus 4%, mostly too high (57)."}, "notes": ["The constants are the independent ones, in Voigt's notation, with x along a and y in the plane of a and b.", "The first three moduli are a polycrystal's, as Hill's means of Reuss's and Voigt's bounds, and they give the sound speeds and the Debye temperature. The hydrostatic bulk modulus is a single crystal's, in the limit of zero pressure. The minimum conductivity is Cahill's estimate of what vibrations alone would carry in the same solid fully disordered, at high temperature, and isn't the crystal's.", "An elastically stable crystal can still have unstable vibrations.", "The remaining notes are on the crystal's structure and ground state.", "The gap in r²SCAN is typically 20 to 30% too narrow, by our tests."], "structure": {"cell": {"a": 10.553, "b": 8.23, "c": 5.495, "beta": 92.14}, "sites": [["Ca", "4e", 0, 0.1014, 0.25], ["Ca", "8f", 0.1157, 0.362, 0.546], ["Al", "8f", 0.2047, 0.1187, 0.912], ["N", "8f", 0.1221, 0.319, 0.0194], ["N", "8f", 0.1632, 0.0734, 0.5817]], "relaxed_in": "r²SCAN", "starting_structure": "a measured one from the Crystallography Open Database"}, "values": {"bulk_modulus_GPa": 121, "shear_modulus_GPa": 75.8, "young_modulus_GPa": 188, "poisson_ratio": 0.24, "elastically_stable": true, "elastic_constants_GPa": {"C11": 215, "C12": 80.7, "C13": 78.2, "C22": 222, "C23": 67.8, "C33": 200, "C44": 93.2, "C55": 83.0, "C66": 83.1, "C15": -22.1, "C25": 22.2, "C35": 14.7, "C46": 23.6}, "density_g_per_cm3": 3.21, "hydrostatic_bulk_modulus_GPa": 120, "bulk_modulus_bounds_GPa": [120, 121], "shear_modulus_bounds_GPa": [72.3, 79.2], "universal_anisotropy_index": 0.48, "bulk_over_shear_modulus": 1.59, "young_moduli_along_x_y_z_GPa": [157, 175, 161], "linear_compressibilities_along_x_y_z_per_TPa": [2.4, 2.73, 3.18], "longitudinal_sound_speed_km_per_s": 8.32, "transverse_sound_speed_km_per_s": 4.86, "mean_sound_speed_km_per_s": 5.39, "debye_temperature_K": 678, "minimum_lattice_thermal_conductivity_W_per_m_K": 1.8}, "measured": ["Measured on Ca3Al2N4 (monoclinic, first polymorph): density 3.097 g/cm³ (single crystal, calculated from X-ray cell)."], "ground_state": {"method": "r²SCAN", "program": "dft", "energy_above_hull_meV_per_atom": 0, "magnetic_order": "none"}, "run_times": {"this_property": ["r²SCAN relaxation in a fixed cell for the elastic constants, 9 runs (18 atoms, 90 k-points): from 14 s (2 steps) to 87 s (4 steps) on 4 vCPUs, summing to 5.9 min."]}}